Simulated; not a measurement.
{"formula": "GaMo4S8", "space_group": "F-43m", "property": "relaxed structure and ground state", "method": {"name": "r²SCAN+rVV10", "program": "dft", "in_general": "The crystal is relaxed with density functional theory in a plane-wave PAW code, using r²SCAN+rVV10, with spin. That is r²SCAN, a meta-GGA functional, with the nonlocal rVV10 term for dispersion forces. DFT starts from a learned potential's guess (PET-MAD or PET-OMat) where that lies near the starting structure, and from the starting structure too where the guess goes far. A few collinear magnetic orders are tried wherever a moment survives, and the relaxation keeps the starting symmetry unless such an order lowers it. All this is at 0 K, for perfectly ordered crystals, without zero-point energy, spin–orbit coupling or a Hubbard U."}, "caution": "Some of these results are doubtful; see the notes after them.", "structure": {"cell": {"a": 9.749}, "sites": [["Ga", "4a", 0, 0, 0], ["Mo", "16e", 0.3982, 0.3982, 0.3982], ["S", "16e", 0.135, 0.135, 0.135], ["S", "16e", 0.6339, 0.6339, 0.6339]], "relaxed_in": "r²SCAN+rVV10", "starting_structure": "a measured one from the Crystallography Open Database", "before_relaxation": {"space_group": "F-43m", "cell": {"a": 9.74}, "sites": [["Ga", "4a", 0, 0, 0], ["Mo", "16e", 0.3974, 0.3974, 0.3974], ["S", "16e", 0.135, 0.135, 0.135], ["S", "16e", 0.6343, 0.6343, 0.6343]]}}, "values": {"volume_Å3_per_atom": 17.82, "density_g_per_cm3": 5.09, "formation_energy_eV_per_atom": -0.944, "cohesive_energy_eV_per_atom": 4.92, "band_gap_eV": 0.29, "least_direct_gap_eV": 0.41, "magnetic_order": "ferromagnetic", "net_spin_moment_μB_per_formula_unit": 1.0, "largest_atomic_spin_moment_μB": 0.18}, "measured": ["Measured at an unlisted temperature: a = 9.740 Å (Journal of Solid State Chemistry, 1984; COD 1008242). The relaxed volume is 0.3% larger. In the measured cell, the relaxed fractional coordinates put every atom within 0.02 Å of its measured place."], "notes_on_the_results": {"notes": ["Relaxed GaMo₄S₈: space group F-43m, 13 atoms in the primitive cell, 17.82 Å³ per atom, 5.09 g/cm³", "Neighbours: Ga has 4 S at 2.28 Å [GaS₄ tetrahedron]. Mo has 6 S (3 at 2.34 and 3 at 2.61 Å) and 3 Mo at 2.81 Å [MoS₆ octahedron, uneven bonds, angles 75 to 104°]. S1 has 1 Ga at 2.28 Å and 3 Mo at 2.61 Å. S2 has 3 Mo at 2.34 Å.", "Formation energy: −0.944 eV per atom, from α-Ga (space group Cmce), bcc Mo (space group Im-3m) and orthorhombic S₈ (space group Fddd).", "Magnetism: undecided, since the lowest states are too close to rank with confidence. One has opposed spins and no net moment, and the results here are for another, which is ferromagnetic, with a net moment of 1.00 μB per formula unit (μ₀M = 0.050 T). The moments within atomic spheres, whose radii are about 0.4 of each atom's shortest bond and so grow with it, are Mo 0.17 μB.", "This is the lowest state found from 20 collinear starts. On one structure close to the final one, rougher runs with fewer k-points give the states these energies in meV per Mo, by the share of Mo–Mo pairs that are opposed: parallel, 0; none at 4.07 Å and all at 4.10 Å, +0.9; 2/3 at 4.07 Å and 1/3 at 4.10 Å, +0.9. With each relaxed and with the full k-points, the best other state lies 0.9 meV per Mo higher. In the rougher runs, an opposed order at +0.9 meV per Mo has a gap in r²SCAN+rVV10 that is 0.12 eV wider than parallel spins'.", "The starting symmetry leaves electrons in a partly filled degenerate level, so strains that split it were tried too, and led to this state.", "Parallel spins gain 22 meV per Mo on leaving the crystal's symmetry, under which the electrons share a degenerate level's orbitals equally. That comes from filling some of those orbitals rather than others, together with the distortion, and mostly from the filling if the atoms hardly move.", "That distortion strains the crystal by up to 1.2% and shifts atoms by up to 0.05 Å, which is averaged out in the structure above. Before that averaging, 3/4 of Mo has 6 S at 2.33 to 2.61 Å and 1/4 has 6 S (3 at 2.35 and 3 at 2.62 Å).", "Band gap (r²SCAN+rVV10): 0.29 eV, indirect, from X to Γ. Both edges belong to the minority spin. The least direct gap within one spin is 0.41 eV, at a point near k = (0.8, 0.5, 0.2). Here k is in the reciprocal axes of the conventional cell."]}, "run_times": {"this_calculation": ["r²SCAN+rVV10 single point, 14 runs (13 atoms): from 5 s (5×5×5 k-mesh, light settings) to 15 s (4×4×4 k-mesh, spin-polarised, light settings) on 4 vCPUs (AMD EPYC), summing to 2.2 min.", "r²SCAN+rVV10 single point, 12 runs (spin-polarised): from 7 s (13 atoms, 4×4×4 k-mesh, light settings) to 22 s (26 atoms, 108 k-points, light settings) on 16 vCPUs, summing to 2.2 min.", "r²SCAN+rVV10 relaxation, 3 runs (13 atoms, spin-polarised): from 10 s (6×6×6 k-mesh, 5 steps) to 17 s (108 k-points, 9 steps) on 16 vCPUs (AMD EPYC), summing to 37 s.", "r²SCAN+rVV10 single point with band energies, 2 runs (13 atoms, 243 k-points, spin-polarised): 20 s (bands at 67 k-points) and 33 s (bands at 16 k-points) on 16 vCPUs.", "Together these used 69 vCPU-minutes."]}}